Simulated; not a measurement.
{"formula": "NbFeGe", "space_group": "P4/nmm", "property": "orbital make-up of the electronic states", "method": {"name": "r²SCAN, with Löwdin's projections of the states", "program": "our DFT code", "known_error": "In our tests on 61 crystals, our DFT code and VASP agreed within 0.05 eV on a centre and 1 point on a share nine times in ten, but another choice of orbitals often changes a share by 10 to 60% of itself, and typically moves a centre by 0.1 eV, or by 0.3 for an early metal's d and 0.7 for a metal's p."}, "notes": ["Our DFT code projects the states on free atoms' orbitals, made orthogonal by Löwdin's method, and our own script averages over energy, so counts and shares are approximate.", "A shell's centre is the mean energy of the middle 80% of its filled states, over all its element's atoms, and its marks are the means around their 10% and 90% points. Its count includes its share of the bonds, so a formally empty shell has one too.", "Energies are from the Fermi level, and states are counted down to −12 eV, or −17 for Nb 4d, Ge 4s and Ge 4p. A shell may have gaps between its marks, so its centre is a mean and needn't be a level. Weight in a distant band can pull a mark far out, and the centre too.", "Densities of states are of both spins, and are converged to about 5%, except beside narrow peaks and in dips. Those at the Fermi level are averaged over about 0.1 eV, so beside a steep edge they take in its tail.", "The rest of the states lies in shells that aren't named, such as most elements' outer s, or in no orbital, as between the atoms. Most metals' empty p shells aren't projected on, so their neighbours' counts and shares take in part of that weight.", "The remaining notes are on the crystal's structure and ground state.", "r²SCAN can give a metal moments that are too large, or that the real one lacks, and can choose the wrong order."], "structure": {"origin_choice": 2, "cell": {"a": 3.586, "c": 6.947}, "sites": [["Nb", "2c", 0.25, 0.25, 0.3661], ["Fe", "2a", 0.75, 0.25, 0], ["Ge", "2c", 0.25, 0.25, 0.7516]], "relaxed_in": "r²SCAN", "starting_structure": "a calculated one from the Alexandria database"}, "values": {"filled_shells": {"Nb 4d": {"electrons_per_atom": 4.4, "centre_eV": -2.52, "lower_mark_eV": -6.2, "upper_mark_eV": -0.6}, "Fe 3d": {"electrons_per_atom": 6.7, "centre_eV": -2.95, "lower_mark_eV": -4.9, "upper_mark_eV": -1.0}, "Ge 4s": {"electrons_per_atom": 1.3, "centre_eV": -9.92, "lower_mark_eV": -11.0, "upper_mark_eV": -6.5}, "Ge 4p": {"electrons_per_atom": 3.1, "centre_eV": -3.96, "lower_mark_eV": -6.0, "upper_mark_eV": -1.6}}, "states_at_the_fermi_level_per_eV_per_atom": 0.4, "mean_states_per_eV_per_atom_in_ranges_from_the_fermi_level": {"−1.5 to 0 eV": 0.59, "−0.3 to 0 eV": 0.36, "0 to 0.3 eV": 0.38, "0 to 1.5 eV": 0.7}, "shares_at_the_fermi_level_percent": {"Nb 4d": 58, "Fe 3d": 30, "Ge 4p": 7, "the rest": 5}, "states_at_the_fermi_level_per_eV_per_atom_of_its_element": {"Nb 4d": 0.71, "Fe 3d": 0.36, "Ge 4s": 0.006, "Ge 4p": 0.08}}, "ground_state": {"method": "r²SCAN", "program": "our DFT code", "energy_above_hull_meV_per_atom": 0, "magnetic_order": "antiferromagnetic"}, "notes_on_the_results": {"notes": ["Within 1.5 eV of the Fermi level the density of states, per eV and atom and averaged over about 0.1 eV, is highest (1.33) at +1.35 eV. Within 1.5 eV of the Fermi level it is lowest (0.35) at −0.15 eV."]}, "run_times": {"this_property": ["Our DFT code, r²SCAN single point with density of states (12 atoms, 300 k-points, 1,620-point k-mesh for the density of states, spin-polarised): 41 s on 16 vCPUs (Intel Xeon)."]}}